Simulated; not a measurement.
{"formula": "Cs3Sb2(NO3)3F6", "space_group": "C2/c", "property": "band gap", "method": {"name": "HSE06, without phonons or spin–orbit coupling, but for the values that name the coupling", "program": "dft", "known_error": "In our tests on crystals other than halides to which it gave 4 to 6 eV, HSE06 missed 14 measured band gaps by 0.4 eV on average, nearly always too narrow, and 28 edges of absorption by as much, either way."}, "notes": ["The nitrate ion also absorbs light near 4.1 eV, by an excitation within the ion, which a band gap leaves out (in water at 303 nm: Holliman et al., 2017, Sci. Rep. 7, 11105).", "HSE06's band edges were sought on its k-mesh, at points where the ground state's bands lie at or near their edges, and where its own levels pointed to a narrower gap. So a place that symmetry doesn't fix is usually taken from those bands, and is only rough.", "The change that spin–orbit coupling makes to the gap is from HSE06 made self-consistent with it.", "Coordinates of k are in the reciprocal axes of the conventional cell."], "structure": {"cell": {"a": 22.103, "b": 7.617, "c": 9.897, "beta": 90.56}, "sites": [["Cs", "4a", 0, 0, 0], ["Cs", "8f", 0.1868, 0.1312, 0.3442], ["Sb", "8f", 0.1145, 0.3529, 0.7201], ["N", "4e", 0, 0.3868, 0.25], ["N", "8f", 0.1872, 0.3676, 0.9941], ["O", "4e", 0, 0.5556, 0.25], ["O", "8f", 0.0439, 0.3082, 0.2016], ["O", "8f", 0.1525, 0.2444, 0.9575], ["O", "8f", 0.1928, 0.4031, 0.1173], ["O", "8f", 0.2149, 0.4545, 0.9079], ["F", "8f", 0.073, 0.1281, 0.7496], ["F", "8f", 0.0892, 0.3351, 0.5296], ["F", "8f", 0.1833, 0.2078, 0.6625]], "relaxed_in": "r²SCAN", "starting_structure": "a measured one from the Crystallography Open Database"}, "values": {"band_gap_eV": 4.68, "gap_type": "indirect, but nearly direct", "valence_top_at": "Γ", "conduction_bottom_at": "zone-boundary point k = (0.5, 0.5, 0)", "least_direct_gap_eV": 4.7, "least_direct_gap_at": "near k = (0, 0.33, 0)", "band_gap_with_spin_orbit_eV": 4.68, "least_direct_gap_with_spin_orbit_eV": 4.7}, "ground_state": {"method": "r²SCAN", "program": "dft", "energy_above_hull_meV_per_atom": 87, "band_gap_eV": 3.68, "band_gap_with_spin_orbit_eV": 3.67, "magnetic_order": "none"}, "run_times": {"this_property": ["HSE06 single point with band energies, 2 runs (46 atoms, 6 k-points): 27 s (bands at 2 k-points) and 30 s (bands at 5 k-points) on 32 vCPUs (AMD EPYC).", "HSE06+SOC single point with band energies (46 atoms, 6 k-points, bands at 2 k-points): 3.1 min on 32 vCPUs (AMD EPYC).", "Together these used 2.2 vCPU-hours."]}}